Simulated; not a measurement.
{"formula": "BaCaAgF7", "space_group": "P2_1/c", "property": "orbital make-up of the electronic states", "method": {"name": "r²SCAN, with Löwdin's projections of the states", "program": "our DFT code", "known_error": "In our tests on 61 crystals, our DFT code and VASP agreed within 0.05 eV on a centre and 1 point on a share nine times in ten, but another choice of orbitals often changes a share by 10 to 60% of itself, and typically moves a centre by 0.1 eV, or by 0.3 for an early metal's d and 0.7 for a metal's p."}, "notes": ["Our DFT code projects the states on free atoms' orbitals, made orthogonal by Löwdin's method, and our own script averages over energy, so counts and shares are approximate.", "A shell's centre is the mean energy of the middle 80% of its filled states, over all its element's atoms, and its marks are the means around their 10% and 90% points. Its count includes its share of the bonds, so a formally empty shell has one too.", "What a shell has below the lowest energy that is counted, as in the 2s bands of N, O and F, is left out, so its count can be short.", "Energies are from the valence-band top, and states are counted down to −12 eV, or −17 for Ba 5p. A shell may have gaps between its marks, so its centre is a mean and needn't be a level. Weight in a distant band can pull a mark far out, and the centre too.", "The shares of the highest filled and the lowest empty state are means over any states that are degenerate with them. Those within 0.3 eV can differ, since a flatter band nearby can outweigh that state.", "The rest of the states lies in shells that aren't named, such as most elements' outer s, or in no orbital, as between the atoms. Most metals' empty p shells aren't projected on, so their neighbours' counts and shares take in part of that weight.", "The empty d shells of Ba and Ca are projected on for the shares, and not for the counts.", "The d shells of Ba and Ca are wide enough to take in part of the neighbours' states, so their weight in the filled states can be too high.", "These states are calculated without spin–orbit coupling, which would split Ba 5p.", "The remaining notes are on the crystal's structure and ground state.", "r²SCAN can choose the wrong magnetic order, or give one to a crystal that really has none."], "caution": "The crystal's structure or ground state is in some doubt; see the notes after the results.", "values": {"filled_shells": {"Ag 4d": {"electrons_per_atom": 8.9, "centre_eV": -3.54, "lower_mark_eV": -5.4, "upper_mark_eV": -0.7}, "Ba 5p": {"electrons_per_atom": 5.9, "centre_eV": -9.08, "lower_mark_eV": -9.2, "upper_mark_eV": -8.2}, "F 2p": {"electrons_per_atom": 5.7, "centre_eV": -2.14, "lower_mark_eV": -4.2, "upper_mark_eV": -0.8}}, "shares_within_0.3_eV_of_the_valence_band_top_percent": {"F 2p": 62, "Ag 4d": 35, "the rest": 2}, "shares_within_0.3_eV_of_the_conduction_band_bottom_percent": {"F 2p": 50, "Ag 4d": 47, "Ba 5d": 1, "the rest": 2}, "shares_of_the_highest_filled_state_percent": {"F 2p": 62, "Ag 4d": 35, "the rest": 2}, "shares_of_the_lowest_empty_state_percent": {"F 2p": 49, "Ag 4d": 48, "Ba 5d": 1, "the rest": 3}}, "structure": {"cell": {"a": 5.692, "b": 10.957, "c": 9.592, "beta": 91.37}, "sites": [["Ag", "4e", 0.1944, 0.1558, 0.2957], ["Ba", "4e", 0.2742, 0.6526, 0.5225], ["Ca", "4e", 0.2941, 0.0721, 0.6408], ["F", "4e", 0.0016, 0.1941, 0.7239], ["F", "4e", 0.0836, 0.0536, 0.1268], ["F", "4e", 0.1112, 0.6088, 0.102], ["F", "4e", 0.2846, 0.2386, 0.4829], ["F", "4e", 0.3442, 0.0074, 0.3993], ["F", "4e", 0.4123, 0.017, 0.8519], ["F", "4e", 0.4958, 0.2455, 0.2245]], "relaxed_in": "r²SCAN", "starting_structure": "a calculated one from the Alexandria database"}, "ground_state": {"method": "r²SCAN", "program": "our DFT code", "energy_above_hull_meV_per_atom": 48, "magnetic_order": "antiferromagnetic"}, "notes_on_the_results": {"notes": ["The highest energy at which Ba 5p holds most of the states is −8.90 eV, and the next band begins 3.10 eV above that.", "The remaining notes are on the crystal's structure and ground state.", "Without a U, the gap in r²SCAN of a compound with moments on an open d shell can be several times too narrow."]}, "run_times": {"this_property": ["Our DFT code, r²SCAN single point with density of states, 2 runs (40 atoms, 45 k-points, 300-point k-mesh for the density of states, spin-polarised): 14 to 21 min each on 16 vCPUs (Intel Xeon).", "Of these, the runs added for the analysis of the shells (methods run: r²SCAN) used 3.7 vCPU-hours.", "Of these, the runs added for the analysis of the band edges (methods run: r²SCAN) used 5.6 vCPU-hours.", "A calculation may also rest on runs that weren't added for it."]}}